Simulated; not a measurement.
{"series": "Al(N(CH3)2)2(Cp)* → Al(N(CH3)2)(Cp)* + N(CH3)2* (Cp is cyclopentadienyl, C5H5), on the clean faces of conductors", "what_changes": "the face", "about": "These values are gathered from the members' own records, and the series may have further members that aren't given here. A pair of members is compared in the methods that have both. The methods disagree on it if two put it in opposite orders, each by more than any stated margin, and it's otherwise too close to tell if one is within that margin. Signs are counted likewise. A percentage is null where the mean size is within the margin. Agreement between methods doesn't show that they're right.", "quantities": [{"quantity": "the reaction's energy, in eV", "methods_and_checks": ["Plane-wave PAW DFT. rev-vdW-DF2 made the structures and vibrations, from starts that learned potentials proposed, and r²SCAN+rVV10, optB88-vdW and RPBE are single points on those structures. optB88-vdW is close kin to rev-vdW-DF2, so their agreement shows little, and RPBE has no dispersion, so it binds large fragments too weakly. A star marks what is adsorbed. Each fragment is alone in its cell on a clean face, where a film that grows is crowded and rough. Energies are electronic, with no zero-point energy unless they say so. Against 9 binding energies of H, O and small molecules on Ru, Rh and Ir, derived from measurements, the mean absolute error was 0.33 eV (29% of the mean size) in rev-vdW-DF2, 0.49 (43%) in r²SCAN+rVV10, 0.33 (29%) in optB88-vdW and 0.29 (25%) in RPBE. In rev-vdW-DF2, all of them were too strong. RPBE's error is mostly that of NH₃ and two alkanes, which it binds too weakly or not at all. In rev-vdW-DF2, 7 differences between them of over 0.2 eV (0.61 on average) were 25% off, and 100% had the right sign. So rev-vdW-DF2 missed our pass mark (0.2 eV and 25%, with differences under 50% off and 85% right in sign). Trends between faces are barely tested. No measured case had a halogen, a precursor or a large ligand, or was on Mo or a compound. In all 26 whole reactions that were checked against tabulated enthalpies (of metal halides, carbonyls and RuO₄), all four methods put the way from the gaseous precursor to the film too far uphill, by a mean 1.6 to 1.9 eV a molecule (47% to 57% of the mean size). Their spread doesn't show this error, and how it's shared among the steps is unknown."], "members": [{"member": "Al₃Sc(111)", "rev-vdW-DF2": -0.14, "r²SCAN+rVV10": -0.18, "optB88-vdW": -0.07, "RPBE": -0.36}, {"member": "Al₃Ta(110)", "rev-vdW-DF2": -0.04, "r²SCAN+rVV10": -0.01, "optB88-vdW": -0.01, "RPBE": -0.38}, {"member": "Al₃Ti(110)", "rev-vdW-DF2": -0.43, "r²SCAN+rVV10": -0.45, "optB88-vdW": -0.39, "RPBE": -0.7}, {"member": "CoAl(110)", "note": "Al(N(CH3)2)2(Cp)* had the program's warning on its electronic state: unconfirmed nonmagnetic state. Al(N(CH3)2)2(Cp)* has a ring that lies on the slab, and holds its Al by only one carbon, so it's well on the way to splitting. Al(N(CH3)2)(Cp)* has a ring that lies on the slab, and holds its Al by only one carbon, so it's well on the way to splitting.", "rev-vdW-DF2": 0.0, "r²SCAN+rVV10": -0.07, "optB88-vdW": 0.06, "RPBE": -0.17}, {"member": "D0₂₃-ZrAl₃(110)", "rev-vdW-DF2": -0.58, "r²SCAN+rVV10": -0.61, "optB88-vdW": -0.52, "RPBE": -0.87}, {"member": "IrAl(110)", "note": "Al(N(CH3)2)2(Cp)* has a ring that lies on the slab, and holds its Al by only one carbon, so it's well on the way to splitting. Al(N(CH3)2)(Cp)* has a ring that lies on the slab, and holds its Al by only one carbon, so it's well on the way to splitting.", "rev-vdW-DF2": 0.05, "r²SCAN+rVV10": 0.06, "optB88-vdW": 0.09, "RPBE": -0.09}, {"member": "NiAl(100)", "note": "Al(N(CH3)2)2(Cp)* has a ring that lies on the slab, and holds its Al by only one carbon, so it's well on the way to splitting. Al(N(CH3)2)(Cp)* has a ring that lies on the slab, and holds its Al by only one carbon, so it's well on the way to splitting.", "rev-vdW-DF2": -0.15, "r²SCAN+rVV10": -0.11, "optB88-vdW": -0.13, "RPBE": -0.26}, {"member": "NiAl(110)", "rev-vdW-DF2": 0.19, "r²SCAN+rVV10": 0.19, "optB88-vdW": 0.24, "RPBE": -0.02}, {"member": "Ni₂Al₃(10-11)", "note": "Al(N(CH3)2)2(Cp)* has a ring that lies on the slab, and holds its Al by only one carbon, so it's well on the way to splitting.", "rev-vdW-DF2": -0.17, "r²SCAN+rVV10": -0.15, "optB88-vdW": -0.18, "RPBE": -0.49}, {"member": "RhAl(110)", "note": "Al(N(CH3)2)2(Cp)* has a ring that lies on the slab, and holds its Al by only one carbon, so it's well on the way to splitting.", "rev-vdW-DF2": 0.04, "r²SCAN+rVV10": 0.21, "optB88-vdW": -0.18, "RPBE": -0.57}, {"member": "RuAl(100)", "note": "Al(N(CH3)2)2(Cp)* has a ring that lies on the slab, and holds its Al by only one carbon, so it's well on the way to splitting.", "rev-vdW-DF2": 0.59, "r²SCAN+rVV10": 0.62, "optB88-vdW": 0.57, "RPBE": 0.13}, {"member": "RuAl(110)", "note": "Al(N(CH3)2)2(Cp)* has a ring that lies on the slab, and holds its Al by only one carbon, so it's well on the way to splitting. Al(N(CH3)2)(Cp)* has a ring that lies on the slab, and holds its Al by only one carbon, so it's well on the way to splitting.", "rev-vdW-DF2": 0.55, "r²SCAN+rVV10": 0.62, "optB88-vdW": 0.59, "RPBE": 0.57}, {"member": "γ-TiAl(110)", "rev-vdW-DF2": -0.34, "r²SCAN+rVV10": -0.32, "optB88-vdW": -0.29, "RPBE": -0.53}, {"member": "η₂-CuAl(001)", "note": "Al(N(CH3)2)2(Cp)* has a ring that lies on the slab, and holds its Al by only one carbon, so it's well on the way to splitting.", "rev-vdW-DF2": 0.29, "r²SCAN+rVV10": 0.41, "optB88-vdW": 0.29, "RPBE": -0.19}, {"member": "θ-CuAl₂(001)", "rev-vdW-DF2": -0.01, "r²SCAN+rVV10": -0.04, "optB88-vdW": -0.01, "RPBE": -0.08}, {"member": "θ-CuAl₂(101)", "note": "Al(N(CH3)2)2(Cp)* moves an atom of the slab by 0.96 Å, so it doesn't simply lie on the face as that was cut.", "rev-vdW-DF2": -0.25, "r²SCAN+rVV10": -0.42, "optB88-vdW": -0.21, "RPBE": -0.5}], "agreement": {"margin": 0.05, "all methods but RPBE": {"on_each_member's_sign": {"agree": 11, "disagree": 2, "too_close_to_tell": 3}, "on_each_pair's_order": {"agree": 98, "disagree": 8, "too_close_to_tell": 14}}, "all methods": {"on_each_member's_sign": {"agree": 9, "disagree": 4, "too_close_to_tell": 3}, "on_each_pair's_order": {"agree": 90, "disagree": 16, "too_close_to_tell": 14}}, "r²SCAN+rVV10 against rev-vdW-DF2": {"on_each_member's_sign": {"agree": 11, "disagree": 0, "too_close_to_tell": 5}, "on_each_pair's_order": {"agree": 105, "disagree": 1, "too_close_to_tell": 14}, "mean_difference": 0.00937, "mean_absolute_difference_as_percent_of_the_mean_size": 22.8, "mean_absolute_difference_in_changes_between_members_as_percent_of_their_mean_size": 23.0}, "optB88-vdW against rev-vdW-DF2": {"on_each_member's_sign": {"agree": 11, "disagree": 0, "too_close_to_tell": 5}, "on_each_pair's_order": {"agree": 102, "disagree": 2, "too_close_to_tell": 16}, "mean_difference": 0.0156, "mean_absolute_difference_as_percent_of_the_mean_size": 19.6, "mean_absolute_difference_in_changes_between_members_as_percent_of_their_mean_size": 16.1}, "RPBE against rev-vdW-DF2": {"on_each_member's_sign": {"agree": 9, "disagree": 1, "too_close_to_tell": 6}, "on_each_pair's_order": {"agree": 93, "disagree": 9, "too_close_to_tell": 18}, "mean_difference": -0.257, "mean_absolute_difference_as_percent_of_the_mean_size": 108.6, "mean_absolute_difference_in_changes_between_members_as_percent_of_their_mean_size": 50.3}}}, {"quantity": "the barrier, as the rise from the reactants to the highest of them, the top and the products, in eV", "methods_and_checks": ["Plane-wave PAW DFT. rev-vdW-DF2 made the structures and vibrations, from starts that learned potentials proposed, and r²SCAN+rVV10, optB88-vdW and RPBE are single points on those structures. optB88-vdW is close kin to rev-vdW-DF2, so their agreement shows little, and RPBE has no dispersion, so it binds large fragments too weakly. A star marks what is adsorbed. Each fragment is alone in its cell on a clean face, where a film that grows is crowded and rough. Energies are electronic, with no zero-point energy unless they say so. Against 15 barriers of small molecules on Ru, Rh, Ir and NiAl, derived from measurements (three are those of functionals that match molecular beams, one of them RPBE), the mean absolute error was 0.41 eV (46% of the mean size) in rev-vdW-DF2, 0.50 (55%) in r²SCAN+rVV10, 0.35 (39%) in optB88-vdW and 0.16 (18%) in RPBE. On average rev-vdW-DF2 put the 7 from the gas 0.56 eV (77%) too low, the 5 splittings on the surface 0.29 eV (31%) too low and the 3 recombinations 0.28 eV (22%) too high. In rev-vdW-DF2, 29 differences between them of over 0.2 eV (0.87 on average) were 58% off, and 86% had the right sign. So rev-vdW-DF2 missed our pass mark (0.2 eV and 25%, with differences under 50% off and 85% right in sign). RPBE met it. Trends between faces are barely tested. No measured case had a halogen, a precursor or a large ligand, or was on Mo or a silicide. In all 26 whole reactions that were checked against tabulated enthalpies (of metal halides, carbonyls and RuO₄), all four methods put the way from the gaseous precursor to the film too far uphill, by a mean 1.6 to 1.9 eV a molecule (47% to 57% of the mean size). Their spread doesn't show this error, and how it's shared among the steps is unknown."], "members": [{"member": "Al₃Sc(111)", "rev-vdW-DF2": 0.59, "r²SCAN+rVV10": 0.63, "optB88-vdW": 0.64, "RPBE": 0.6}, {"member": "Al₃Ta(110)", "rev-vdW-DF2": 0.59, "r²SCAN+rVV10": 0.65, "optB88-vdW": 0.6, "RPBE": 0.5}, {"member": "Al₃Ti(110)", "rev-vdW-DF2": 0.43, "r²SCAN+rVV10": 0.47, "optB88-vdW": 0.44, "RPBE": 0.36}, {"member": "CoAl(110)", "note": "Al(N(CH3)2)2(Cp)* had the program's warning on its electronic state: unconfirmed nonmagnetic state. Al(N(CH3)2)2(Cp)* has a ring that lies on the slab, and holds its Al by only one carbon, so it's well on the way to splitting. Al(N(CH3)2)(Cp)* has a ring that lies on the slab, and holds its Al by only one carbon, so it's well on the way to splitting.", "rev-vdW-DF2": 0.69, "r²SCAN+rVV10": 0.72, "optB88-vdW": 0.71, "RPBE": 0.61}, {"member": "D0₂₃-ZrAl₃(110)", "rev-vdW-DF2": 0.47, "r²SCAN+rVV10": 0.51, "optB88-vdW": 0.48, "RPBE": 0.36}, {"member": "IrAl(110)", "note": "Al(N(CH3)2)2(Cp)* has a ring that lies on the slab, and holds its Al by only one carbon, so it's well on the way to splitting. Al(N(CH3)2)(Cp)* has a ring that lies on the slab, and holds its Al by only one carbon, so it's well on the way to splitting.", "rev-vdW-DF2": 1.11, "r²SCAN+rVV10": 1.17, "optB88-vdW": 1.13, "RPBE": 1.09}, {"member": "NiAl(100)", "note": "Al(N(CH3)2)2(Cp)* has a ring that lies on the slab, and holds its Al by only one carbon, so it's well on the way to splitting. Al(N(CH3)2)(Cp)* has a ring that lies on the slab, and holds its Al by only one carbon, so it's well on the way to splitting.", "rev-vdW-DF2": 0.84, "r²SCAN+rVV10": 0.87, "optB88-vdW": 0.86, "RPBE": 0.75}, {"member": "NiAl(110)", "rev-vdW-DF2": 0.68, "r²SCAN+rVV10": 0.72, "optB88-vdW": 0.7, "RPBE": 0.53}, {"member": "Ni₂Al₃(10-11)", "note": "Al(N(CH3)2)2(Cp)* has a ring that lies on the slab, and holds its Al by only one carbon, so it's well on the way to splitting.", "rev-vdW-DF2": 0.96, "r²SCAN+rVV10": 0.99, "optB88-vdW": 0.95, "RPBE": 0.86}, {"member": "RhAl(110)", "note": "Al(N(CH3)2)2(Cp)* has a ring that lies on the slab, and holds its Al by only one carbon, so it's well on the way to splitting.", "rev-vdW-DF2": 0.86, "r²SCAN+rVV10": 1.11, "optB88-vdW": 0.55, "RPBE": 0.28}, {"member": "RuAl(100)", "note": "Al(N(CH3)2)2(Cp)* has a ring that lies on the slab, and holds its Al by only one carbon, so it's well on the way to splitting.", "rev-vdW-DF2": 0.85, "r²SCAN+rVV10": 0.96, "optB88-vdW": 0.81, "RPBE": 0.71}, {"member": "RuAl(110)", "note": "Al(N(CH3)2)2(Cp)* has a ring that lies on the slab, and holds its Al by only one carbon, so it's well on the way to splitting. Al(N(CH3)2)(Cp)* has a ring that lies on the slab, and holds its Al by only one carbon, so it's well on the way to splitting.", "rev-vdW-DF2": 1.23, "r²SCAN+rVV10": 1.33, "optB88-vdW": 1.24, "RPBE": 1.17}, {"member": "γ-TiAl(110)", "rev-vdW-DF2": 0.39, "r²SCAN+rVV10": 0.45, "optB88-vdW": 0.4, "RPBE": 0.32}, {"member": "η₂-CuAl(001)", "note": "Al(N(CH3)2)2(Cp)* has a ring that lies on the slab, and holds its Al by only one carbon, so it's well on the way to splitting.", "rev-vdW-DF2": 0.79, "r²SCAN+rVV10": 0.75, "optB88-vdW": 0.82, "RPBE": 0.32}, {"member": "θ-CuAl₂(001)", "rev-vdW-DF2": 0.65, "r²SCAN+rVV10": 0.87, "optB88-vdW": 0.64, "RPBE": 0.6}, {"member": "θ-CuAl₂(101)", "note": "Al(N(CH3)2)2(Cp)* moves an atom of the slab by 0.96 Å, so it doesn't simply lie on the face as that was cut.", "rev-vdW-DF2": 0.39, "r²SCAN+rVV10": 0.47, "optB88-vdW": 0.35, "RPBE": 0.31}], "agreement": {"margin": 0.05, "all methods but RPBE": {"on_each_member's_sign": {"agree": 16, "disagree": 0}, "on_each_pair's_order": {"agree": 92, "disagree": 11, "too_close_to_tell": 17}}, "all methods": {"on_each_member's_sign": {"agree": 16, "disagree": 0}, "on_each_pair's_order": {"agree": 78, "disagree": 19, "too_close_to_tell": 23}}, "r²SCAN+rVV10 against rev-vdW-DF2": {"on_each_member's_sign": {"agree": 16, "disagree": 0}, "on_each_pair's_order": {"agree": 101, "disagree": 2, "too_close_to_tell": 17}, "mean_difference": 0.0719, "mean_absolute_difference_as_percent_of_the_mean_size": 10.7, "mean_absolute_difference_in_changes_between_members_as_percent_of_their_mean_size": 25.3}, "optB88-vdW against rev-vdW-DF2": {"on_each_member's_sign": {"agree": 16, "disagree": 0}, "on_each_pair's_order": {"agree": 99, "disagree": 5, "too_close_to_tell": 16}, "mean_difference": -0.0125, "mean_absolute_difference_as_percent_of_the_mean_size": 5.4, "mean_absolute_difference_in_changes_between_members_as_percent_of_their_mean_size": 21.6}, "RPBE against rev-vdW-DF2": {"on_each_member's_sign": {"agree": 16, "disagree": 0}, "on_each_pair's_order": {"agree": 83, "disagree": 13, "too_close_to_tell": 24}, "mean_difference": -0.134, "mean_absolute_difference_as_percent_of_the_mean_size": 18.8, "mean_absolute_difference_in_changes_between_members_as_percent_of_their_mean_size": 48.8}}}]}